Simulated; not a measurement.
{"formula": "La2Pt4AlSi3", "space_group": "P-4m2", "property": "phonon-limited electrical resistivity", "method": {"name": "An attempt at harmonic phonons and their coupling to the electrons by linear response in r²SCAN, without spin–orbit coupling", "program": "dft", "known_error": "In our tests, several metals that have been made had an imaginary phonon in PBEsol, and of the 48 that didn't, three had one in r²SCAN."}, "values": {"resistivity_300K_microohm_cm": null}, "structure": {"cell": {"a": 4.295, "c": 10.051}, "sites": [["La", "2g", 0, 0.5, 0.2516], ["Pt", "1a", 0, 0, 0], ["Pt", "1b", 0.5, 0.5, 0], ["Pt", "2g", 0, 0.5, 0.6301], ["Al", "1c", 0.5, 0.5, 0.5], ["Si", "1d", 0, 0, 0.5], ["Si", "2g", 0, 0.5, 0.8737]], "relaxed_in": "r²SCAN", "starting_structure": "a calculated one from the Alexandria database"}, "ground_state": {"method": "r²SCAN", "program": "dft", "energy_above_hull_meV_per_atom": 0, "magnetic_order": "none"}, "notes_on_the_results": {"notes": ["No value is given. In r²SCAN it has an imaginary harmonic phonon, of 4.4i meV at q = (0.25, 0.25, 0.5) in the reciprocal axes of the cell that is given. The crystal may distort, or be held by its atoms' own motion, or the functional may be wrong. A mode this small can also come from too few k-points. In that phonon, Pt has 78% of the atoms' mean square displacement and Si 22%. That displacement is 100% in the plane of a and b. Of the mean square motion between Pt and its nearest neighbours (Si and Al), 15% is along the bonds and the rest across them. Spin–orbit coupling is left out, which may matter with Pt."]}, "run_times": {"this_property": ["r²SCAN single point, 2 runs (10 atoms): 14 s (64 k-points) and 35 s (486 k-points) on 4 vCPUs (Intel Xeon).", "r²SCAN relaxation (10 atoms, 196 k-points, 2 steps): 22 s on 4 vCPUs (Intel Xeon).", "r²SCAN DFPT electron–phonon coupling with its ground state, Boltzmann resistivity and Eliashberg equations, stopped early after an imaginary phonon (10 atoms, 216 k-points, 8-point q-mesh): 2.8 min on 60 vCPUs (Intel Xeon).", "Together these used 2.9 vCPU-hours."]}}